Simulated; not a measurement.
{"material": "amorphous Si₇₈B₁₂Al₁₀ oxynitride with 16% N", "family": "silicate glasses and oxynitrides", "design": {"base": "Si", "second": "B", "second_percent": 12, "third": "Al", "third_percent": 10, "fourth": null, "fourth_percent": 0, "nitrogen": 16}, "nominal_atomic_percent": {"Al": 3.64, "B": 4.36, "N": 10.18, "O": 53.45, "Si": 28.36}, "method": "One cell of this glass, which learned potentials quenched from the melt and DFT then relaxed. One cell's values scatter about the glass's. Springs kept the hot anions from pairing. So fast a quench leaves more disorder than a real glass has, and the composition may really crystallise or unmix. VASP then calculated the cells in r²SCAN+rVV10 at one k-point, without spin. A cell counts as relaxed if no force is over 0.15 eV/Å. A learned potential proposes how the ions follow a strain or a field, and directions in which it slides are pinned. That can leave one cell's modulus a fifth too high. The moduli are Voigt's averages, an upper bound. Neighbours are counted within 1.32 times the cation's usual distance to its three nearest anions, and their means are over the cations. The mean bond length averages each kind of bond's median. The formation energy is from the elements' crystals and molecules, whose runs had their own cutoff and k-meshes, with no correction. The electrons' responses are plain r²SCAN's. The spectrum is of independent electrons on a finer mesh, with the empty bands raised by HSE06's shift. Tauc's line is fitted where α is 30,000 to 200,000 per cm, and no gap is given where it ends well below the cells' lowest transitions. The index is at 633 nm, from ε∞ in a finite field, with that spectrum's dispersion.", "check_against_measurements": {"summary": "Against measurements on dense films and bulk glasses of oxides and oxynitrides, this method's mean error, and its root-mean-square error in a change, were: density 1% low and 5% (45 cases); Young's modulus 18% low and 21% (29 cases); index 1% high and 3% (34 cases); dielectric constant κ 3% low and 37% (76 cases); Tauc gap 13% low and 23% (31 cases, and 1 with no value). Over amorphous materials of all sorts, they were 1% high and 2% for 50 bond lengths, and 1% high and 13% for 53 coordination numbers. No formation energy or thermal conductivity was compared.", "properties": {"density": {"bar": "met", "least_change_taken_as_resolved": "12%"}, "Young's modulus": {"bar": "missed, with an error in a change of 21% (23% among films), against a bar of 11% and 64% for predicting no change", "least_change_taken_as_resolved": "26%"}, "refractive index": {"bar": "missed, with an error in a change of 4.1% among films, against a bar of 3.5% and 19% for predicting no change", "least_change_taken_as_resolved": "7%"}, "dielectric constant κ": {"bar": "missed, with an error in a change of 37% (45% among films), against a bar of 15% and 90% for predicting no change", "least_change_taken_as_resolved": "57%"}, "Tauc gap": {"bar": "missed, with an error in a change of 23%, against a bar of 9% and 39% for predicting no change", "least_change_taken_as_resolved": "26%"}, "mean bond length": {"bar": "missed, with an error in a change of 2.7% among films, against a bar of 2% and 22% for predicting no change", "least_change_taken_as_resolved": "4%"}, "mean coordination number": {"bar": "missed, with an error in a change of 13% (15% among films), against a bar of 10% and 69% for predicting no change", "least_change_taken_as_resolved": "17%"}}}, "caution": "Some of these results are doubtful; see the notes after them.", "atoms_in_the_cell": {"Al": 4, "B": 4, "N": 10, "O": 53, "Si": 28}, "density_g_per_cm3": 2.599, "youngs_modulus_gpa": 120.048, "mean_coordination": 3.889, "mean_bond_length_angstrom": 1.635, "formation_energy_ev_per_atom": -2.58, "bulk_modulus_gpa": 71.885, "shear_modulus_gpa": 49.133, "failures": [], "structure_from_the_learned_potential": {"cubic_cell_side_angstrom": 10.706, "positions_angstrom": {"Al": [[7.199, 8.672, 1.888], [3.029, 8.67, 10.232], [3.865, 10.564, 3.738], [7.944, 1.963, 4.595]], "B": [[6.275, 0.533, 2.085], [9.881, 5.703, 4.192], [0.455, 2.278, 1.041], [4.869, 0.324, 10.098]], "N": [[4.069, 1.32, 10.658], [2.139, 7.998, 5.851], [6.658, 8.23, 9.625], [1.963, 10.273, 10.531], [9.266, 4.935, 3.392], [10.447, 3.505, 1.323], [4.869, 7.707, 4.837], [6.403, 9.987, 7.354], [4.236, 10.331, 5.586], [5.962, 3.211, 9.907]], "O": [[0.193, 1.086, 1.658], [10.142, 5.04, 7.915], [8.952, 0.004, 6.675], [6.586, 1.185, 5.315], [0.614, 1.169, 6.558], [6.318, 5.799, 10.556], [3.084, 2.772, 6.117], [1.311, 3.567, 7.755], [10.539, 10.606, 8.741], [2.461, 0.648, 3.14], [0.909, 9.338, 2.579], [7.257, 6.329, 7.86], [8.955, 6.74, 9.867], [7.783, 4.186, 1.184], [2.315, 7.806, 0.882], [3.706, 3.476, 8.585], [2.082, 4.859, 1.737], [4.102, 7.273, 9.931], [1.094, 4.948, 10.017], [6.182, 1.773, 1.494], [10.551, 6.492, 5.011], [6.852, 5.949, 5.382], [8.132, 4.069, 6.716], [6.229, 0.284, 9.913], [8.632, 7.883, 1.514], [9.375, 2.299, 5.43], [5.312, 0.133, 2.937], [1.757, 7.003, 3.361], [4.313, 6.098, 2.602], [4.417, 3.77, 1.309], [1.723, 8.541, 8.766], [10.62, 6.277, 1.14], [10.449, 8.681, 10.525], [0.028, 0.5, 4.123], [2.111, 5.245, 5.305], [6.618, 7.621, 3.279], [8.667, 8.501, 7.905], [7.629, 8.561, 5.485], [1.499, 2.306, 0.127], [5.702, 4.315, 7.29], [1.072, 2.937, 4.52], [8.263, 4.209, 9.347], [3.489, 3.798, 3.706], [3.943, 8.146, 7.435], [7.299, 10.376, 1.843], [5.257, 1.684, 7.524], [1.884, 6.163, 7.859], [3.576, 8.784, 2.943], [2.402, 1.299, 8.514], [9.494, 2.258, 8.166], [4.396, 9.82, 9.493], [5.534, 8.019, 1.316], [8.293, 2.45, 3.004]], "Si": [[2.362, 7.649, 7.53], [0.961, 4.972, 8.435], [5.262, 3.141, 8.332], [1.504, 6.701, 4.915], [2.421, 1.132, 10.163], [9.072, 3.819, 8.023], [7.935, 7.399, 8.834], [6.028, 9.643, 8.968], [9.695, 7.401, 0.455], [7.113, 4.368, 10.446], [0.94, 0.233, 2.815], [2.445, 3.694, 4.93], [0.132, 1.764, 5.112], [6.962, 5.173, 6.796], [3.863, 8.645, 5.849], [2.048, 8.232, 2.36], [0.695, 9.617, 9.659], [2.626, 2.672, 7.688], [3.56, 4.662, 2.329], [10.062, 0.866, 7.542], [7.952, 9.458, 6.815], [4.844, 7.573, 3.015], [8.942, 3.734, 2.254], [6.556, 7.475, 4.931], [5.561, 7.213, 10.522], [0.713, 4.89, 0.877], [5.552, 0.505, 6.383], [5.127, 2.54, 0.553]]}}, "structure_relaxed_by_dft": {"cubic_cell_side_angstrom": 10.716, "positions_angstrom": {"Al": [[7.205, 8.669, 1.894], [3.038, 8.678, 10.234], [3.87, 10.577, 3.748], [7.942, 1.982, 4.605]], "B": [[6.281, 0.532, 2.088], [9.886, 5.711, 4.197], [0.45, 2.282, 1.043], [4.876, 0.328, 10.122]], "N": [[4.069, 1.323, 10.677], [2.151, 7.991, 5.855], [6.659, 8.234, 9.639], [1.969, 10.279, 10.524], [9.25, 4.965, 3.389], [10.456, 3.513, 1.328], [4.877, 7.719, 4.837], [6.407, 10.0, 7.367], [4.239, 10.339, 5.595], [5.969, 3.219, 9.917]], "O": [[0.198, 1.092, 1.672], [10.155, 5.049, 7.915], [8.962, 10.715, 6.686], [6.597, 1.187, 5.325], [0.617, 1.165, 6.566], [6.329, 5.808, 10.567], [3.094, 2.785, 6.123], [1.315, 3.57, 7.762], [10.541, 10.626, 8.761], [2.464, 0.647, 3.148], [0.912, 9.346, 2.579], [7.257, 6.334, 7.868], [8.966, 6.739, 9.871], [7.793, 4.201, 1.185], [2.341, 7.825, 0.886], [3.71, 3.484, 8.598], [2.087, 4.857, 1.735], [4.102, 7.27, 9.931], [1.093, 4.942, 10.027], [6.186, 1.776, 1.497], [10.559, 6.501, 5.02], [6.858, 5.958, 5.385], [8.138, 4.076, 6.718], [6.237, 0.29, 9.921], [8.638, 7.895, 1.497], [9.381, 2.294, 5.44], [5.307, 0.135, 2.932], [1.755, 7.008, 3.359], [4.313, 6.101, 2.607], [4.439, 3.786, 1.311], [1.731, 8.552, 8.761], [10.646, 6.295, 1.137], [10.472, 8.676, 10.519], [0.028, 0.488, 4.134], [2.107, 5.248, 5.303], [6.628, 7.628, 3.28], [8.668, 8.507, 7.916], [7.633, 8.575, 5.488], [1.487, 2.302, 0.112], [5.703, 4.322, 7.295], [1.073, 2.931, 4.529], [8.271, 4.217, 9.35], [3.491, 3.796, 3.706], [3.959, 8.143, 7.44], [7.303, 10.375, 1.856], [5.261, 1.689, 7.533], [1.894, 6.165, 7.875], [3.574, 8.796, 2.967], [2.418, 1.3, 8.517], [9.503, 2.265, 8.171], [4.404, 9.819, 9.521], [5.528, 8.023, 1.322], [8.306, 2.465, 3.017]], "Si": [[2.375, 7.649, 7.535], [0.964, 4.976, 8.444], [5.269, 3.147, 8.343], [1.499, 6.708, 4.915], [2.422, 1.133, 10.169], [9.081, 3.828, 8.026], [7.937, 7.401, 8.846], [6.037, 9.652, 8.981], [9.708, 7.407, 0.447], [7.123, 4.374, 10.456], [0.94, 0.233, 2.823], [2.445, 3.698, 4.931], [0.128, 1.757, 5.119], [6.964, 5.18, 6.798], [3.87, 8.652, 5.855], [2.058, 8.241, 2.366], [0.699, 9.627, 9.659], [2.634, 2.677, 7.694], [3.567, 4.666, 2.33], [10.068, 0.868, 7.55], [7.954, 9.467, 6.824], [4.849, 7.579, 3.02], [8.951, 3.751, 2.26], [6.563, 7.484, 4.932], [5.558, 7.216, 10.533], [0.713, 4.896, 0.881], [5.552, 0.507, 6.392], [5.133, 2.546, 0.554]]}}, "notes_on_the_results": {"known_limit": "Over the 6 cells of amorphous Si₇₈B₁₂Al₁₀ oxynitride with 16% N, 4 of the 26 B atoms have only two neighbours. The learned potential's fast quench often leaves such atoms, so boron's coordination here, and the properties that depend on it, needn't be a real glass's."}, "run_times": ["melt and quench on the learned potential PET-MAD-S 1.6 (with VASP's single points, to correct its pressure), 6 runs (99 atoms): 3,047 to 6,303 s each on 4 vCPUs (AMD EPYC, Intel Xeon).", "r²SCAN+rVV10 relaxation in VASP, 6 runs (99 atoms): 192 to 398 s each on 16 vCPUs (AMD EPYC, Intel Xeon).", "r²SCAN response to a field in VASP, 4 runs (99 atoms): 601 to 1,418 s each on 16 vCPUs (AMD EPYC, Intel Xeon).", "r²SCAN response to a field in VASP (again, by damped steps, as the Born charges had missed their sum rule), 3 runs (99 atoms): 1,471 to 1,995 s each on 16 vCPUs (AMD EPYC, Intel Xeon).", "r²SCAN+rVV10 force constants in VASP, 4 runs (99 atoms): 448 to 812 s each on 16 vCPUs (AMD EPYC, Intel Xeon).", "r²SCAN+rVV10 elastic constants in VASP, 6 runs (99 atoms): 485 to 798 s each on 16 vCPUs (AMD EPYC, Intel Xeon).", "HSE06 levels in VASP, 4 runs (99 atoms): 105 to 189 s each on 16 vCPUs (AMD EPYC, Intel Xeon).", "r²SCAN optical spectrum in VASP, 4 runs (99 atoms): 301 to 621 s each on 16 vCPUs (AMD EPYC)."]}